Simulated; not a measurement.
{"formula": "AgIn5S8", "space_group": "F-43m", "property": "point defect", "of": {"defect": "N on S's site", "site": ["S", "16e", 0.3839, 0.3839, 0.3839]}, "method": {"name": "HSE06 supercell at one k-point, with the atoms held where r²SCAN left them after a search in PBEsol, and corrected for its size", "program": "VASP 6.6.1, with our DFT code for the band gap and the permittivities, and pydefect 0.10.1 for the correction"}, "notes": ["The remaining notes are on the crystal's structure and ground state.", "r²SCAN puts Cu's and Ag's filled d levels too high, so such a compound's gap is typically 0.6 to 1.1 eV too narrow, and can close."], "caution": "Some of these results are doubtful; see the notes after them.", "structure": {"cell": {"a": 10.882}, "sites": [["Ag", "4a", 0, 0, 0], ["In", "4c", 0.25, 0.25, 0.25], ["In", "16e", 0.6309, 0.6309, 0.6309], ["S", "16e", 0.3839, 0.3839, 0.3839], ["S", "16e", 0.8676, 0.8676, 0.8676]], "relaxed_in": "r²SCAN", "starting_structure": "a calculated one from the Materials Project"}, "values": {"host_band_gap_eV": 0.95, "stable_charges": null, "transition_levels": [{"charges": "+3/+2", "above_valence_band_eV": 0.01, "below_conduction_band_eV": 0.94}, {"charges": "+2/+1", "above_valence_band_eV": null, "below_conduction_band_eV": null}, {"charges": "+1/-1", "above_valence_band_eV": null, "below_conduction_band_eV": null}]}, "ground_state": {"method": "r²SCAN", "program": "our DFT code", "energy_above_hull_meV_per_atom": 0, "magnetic_order": "none"}, "notes_on_the_results": {"notes": ["Charges from +3 to −1 were calculated, in a supercell of 56 atoms whose images lie 10.9 Å apart. There, at one mean-value k-point, away from Γ, VASP relaxed 18 defect structures with PBEsol, and then, with r²SCAN, the best at each charge that the defect held. A relaxation stops, often at its first step in the second functional, once it is predicted to gain under 4 meV more in the first or 8 meV in the second, and that gain is counted. One that runs out of steps may have up to 50 meV left. The size correction (after Kumagai and Oba) uses a static permittivity of 12.8, from our DFT code's perturbation theory with r²SCAN. That functional gives this crystal a direct gap of only 0.51 eV, so the permittivity is a rough one, from a coarse k-mesh that avoids the points of high symmetry. Of two sites it is on the one that is lowest at a charge of −1, by 0.42 eV in PBEsol. Its other charges were started only there, and on another site its levels may differ.", "VASP then ran HSE06 on five of the defect's structures and on the perfect cell, with the atoms held. Those are the states that were stable in r²SCAN or might become so, and the hybrid hasn't tested any other charge. The valence-band top is the perfect cell's highest level, moved by r²SCAN's step from its k-point to the true top, and the gap of 0.9 eV is HSE06's by our DFT code.", "The study in r²SCAN has these doubts. The closed shell at a charge of +1 came out unstable beside a stable open one, from whose structure it wasn't started. So a lower form or spin of it may have been missed, and its energy and levels aren't settled. That charge may be the lowest in mid-gap, so the energy there isn't settled. The hybrid ran only on its structures, so a level beside a charge of +1 isn't settled here either.", "As the Fermi level rises through the gap, the defect's charge seems to go from +3 to +2, then +1, then −1. (+3/+2) lies 0.01 eV above the valence-band top and 0.94 eV below the conduction-band bottom. (+2/+1) isn't settled, and came out 0.46 eV above the valence-band top and 0.49 eV below the conduction-band bottom. (+1/−1) isn't settled, and came out 0.48 eV above the valence-band top and 0.46 eV below the conduction-band bottom. It takes more than one electron at once (negative U), and there the charge 0 lies 0.13 eV higher.", "Counting from the valence-band top, the study from r²SCAN's energies, in the same gap, has (+3/+2) at 0.08 eV; (+2/−1) at 0.37 eV. Not all of that study's levels are settled.", "At a charge of −1, it has 4 In at 2.19 to 2.30 Å, where S had 4 In at 2.52 to 2.70 Å. At a charge of +1, it has 1 S at 1.68 Å and 2 In at 2.12 Å, where S had 4 In at 2.52 to 2.70 Å (of which 2 In are now 4.01 to 6.28 Å away), and lies 2.3 Å off the site, and one In atom has moved 1.9 Å away from the defect's site. At a charge of +2, with one unpaired electron and 65% of the atoms' spin on one N, it has 1 S at 1.66 Å and 2 In at 2.20 to 2.24 Å, where S had 4 In at 2.52 to 2.70 Å (of which 2 In are now 4.10 to 6.41 Å away), and lies 2.4 Å off the site, and one In atom has moved 1.9 Å away from the defect's site. At a charge of +3, with two unpaired electrons and 79% of the atoms' spin on one N and one S, it has 1 S at 1.59 Å and 2 In at 2.32 Å, where S had 4 In at 2.52 to 2.70 Å (of which 2 In are now 4.25 to 6.52 Å away), and lies 2.6 Å off the site, and one In atom has moved 1.8 Å away from the defect's site.", "At a charge of +3, HSE06 leaves a force of 1.2 eV/Å, net of any in the perfect cell, on an atom, so that state might gain up to some tenths of an eV by relaxing.", "That near the valence-band top, and at so high a charge, (+3/+2) may not lie in the gap at all, given the error of the correction for the cell's size.", "Each charge's spin was chosen at a k-point that splits degenerate levels, and in PBEsol unless another came close there, so a higher one may be the true one. At a charge of +1, +2 and +3 it has moved so far that it is really an interstitial beside a vacancy. Only the nearest neighbours are listed, so longer bonds may be left out.", "The remaining notes are on the crystal's structure and ground state.", "Learned potentials relaxed some other structures of this formula and put them higher, and DFT didn't calculate them, so one may still be lower."], "on_the_method": {"known_error": "Only two deep acceptors' levels were checked, which were 0.06 and 0.13 eV deeper than measured."}}, "run_times": {"this_property": ["Our DFT code, r²SCAN single point (14 atoms, 3×3×3 k-mesh): 5 s on 4 vCPUs (AMD EPYC 9R45).", "Our DFT code, HSE06 single point with band energies (14 atoms, 4×4×4 k-mesh, bands at 1 k-point): 77 s on 16 vCPUs (Intel Xeon).", "Our DFT code, HSE06 single point (14 atoms, 4×4×4 k-mesh): 43 s on 16 vCPUs (Intel Xeon).", "Our DFT code, r²SCAN single point with band energies (14 atoms, 4×4×4 k-mesh, bands at 4 k-points): 20 s on 4 vCPUs (Intel Xeon).", "Our DFT code, r²SCAN DFPT permittivity and Born charges with their ground state (14 atoms, 3×3×3 k-mesh): 5.4 min on 4 vCPUs (Intel Xeon).", "Our DFT code, r²SCAN DFPT Γ-point phonons with their ground state (14 atoms, 3×3×3 k-mesh): 10 min on 16 vCPUs (Intel Xeon).", "pydefect, finite-size charge corrections, 23 runs: 2 to 3 s each on 4 vCPUs (Intel Xeon), summing to 47 s.", "Its runs, timed or not, include those on the perfect crystal, and the semilocal search for the defect's structures."]}}